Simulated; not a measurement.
{"formula": "NiRh5In6", "space_group": "P2/m", "property": "Bader charges", "method": {"name": "r²SCAN, with Bader's analysis of the density", "program": "our DFT code", "known_error": "In our tests on over 100 crystals, our DFT code's and VASP's mean charges of an element differed by 0.01 e in the median, and by about 0.3 e at most, in perchlorates, where our DFT code's match a calculation with all the electrons."}, "notes": ["Sites are numbered by element in the order of the structure's list, and are given only where an element's atoms differ by 0.05 e or more.", "A Bader charge is not an oxidation state: in a salt it's usually smaller, and in an alloy it also counts how the atoms share the space.", "Our own script averages the atoms' charges, and gives any maximum of the density on a bond between two like atoms of a non-metal or metalloid to those atoms.", "Electrons between the atoms, as in an electride, count as an atom's unless the density has a maximum there."], "values": {"mean_charges_e": {"Ni": -0.26, "Rh": -0.71, "In": 0.63}, "charges_of_unlike_sites_e": {"Rh1": -0.74, "Rh2": -0.73, "Rh3": -0.68}, "mean_basin_volumes_Å3": {"Ni": 13.9, "Rh": 18.0, "In": 15.2}}, "structure": {"cell": {"a": 4.592, "b": 6.2, "c": 7.067, "beta": 103.83}, "sites": [["Ni", "1a", 0, 0, 0], ["Rh", "1b", 0, 0.5, 0], ["Rh", "2m", 0.3233, 0, 0.668], ["Rh", "2n", 0.3282, 0.5, 0.6668], ["In", "2j", 0.5, 0.2473, 0], ["In", "4o", 0.1712, 0.249, 0.3312]], "relaxed_in": "r²SCAN", "starting_structure": "a calculated one from the Alexandria database"}, "ground_state": {"method": "r²SCAN", "program": "our DFT code", "energy_above_hull_meV_per_atom": 30, "magnetic_order": "none"}, "run_times": {"this_property": ["Our DFT code, r²SCAN single point with Bader charges (12 atoms, 440 k-points): 25 s on 16 vCPUs (AMD EPYC)."]}}